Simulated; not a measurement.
{"molecule": "TiOF", "what": "How fluorooxotitanium ionises, takes up an electron and breaks into ions, in the gas", "formula": "FOTi", "about": "Each species is calculated as one molecule in vacuum, in its lowest form found. Molecules are chosen to fill series, and some have never been made.", "series": ["The ions of MOF, in the gas", "The ions of Ti(O)X, in the gas", "The ions of TiOFₙ, in the gas", "Ions by the loss of O from MOF, in the gas", "Ions by the loss of O from Ti(O)X, in the gas", "Ions by the loss of O from TiOFₙ, in the gas", "Ions by the loss of F from MOF, in the gas", "Ions by the loss of X from Ti(O)X, in the gas"], "method": {"program": "PySCF 2.15.1, with density fitting. Our own code converges most of its orbitals, by direct minimisation, moves the atoms, and does some of its sums in a faster order.", "structures": "Relaxed in ωB97X-D3(BJ) and def2-TZVP (def2-SVP on C and H past 12 atoms), with core potentials beyond Kr, and with diffuse s and p functions for an anion. Differences of its forces gave the harmonic vibrations. Hirshfeld's charges and spins rest on spherical, spin-restricted Hartree–Fock atoms in their ground configurations, with fractional fillings.", "search": "A neutral's shapes, conformers and spins were searched with the learned potential OrbMol-v2, and then with DFT. Each ion was relaxed in its likely spins, first in def2-SVP, from the neutral's structure, from forms that the potential proposed and, with up to 8 atoms, from stretched and bent ones. It's the lowest form that any start reached, even if its bonds changed. Other isomers weren't searched for, and may lie lower.", "energies": "Differences of single points on those structures, with all electrons and scalar relativity (X2C), in x2c-TZVPPall with diffuse s, p and d functions (on H, x2c-TZVPall with a diffuse s). Each electronic state is the lowest found in ωB97X-D3(BJ), and the other methods start from it. Open shells are unrestricted, and so is a singlet where that was found to lower it. The main method is ωB97M-V, whose VV10 term is added after convergence, and B2GP-PLYP is a double hybrid. Each species has the spin that is lowest in ωB97M-V, unless all three other functionals put another lower. PBE0, and r²SCAN more so, tend to spread a hole or an extra electron too widely, which makes such ions too stable. An anion counts only if it holds its electron, in ωB97M-V and at its own structure, since the energy of one that doesn't depends on the basis.", "CCSD(T)": "On BHandHLYP's determinant of the same state, in x2c-QZVPPall with diffuse s to f functions (on H, x2c-TZVPPall with diffuse s and p). The empty orbitals are cut to the natural ones with fillings over about 10⁻⁴, and MP2 adds the rest. The valence is correlated, with the outer core of groups 1 to 12 and the filled d shell of groups 13 and 14. It isn't extrapolated to a complete basis.", "shared_terms": "Every method's value includes the same spin–orbit shift, from two-component X2C with Boettger's screening, in a split-valence basis, with 30% exact and 70% non-collinear Slater exchange, whose spin part is scaled where a transition metal's spin would otherwise change. In tests that scaling itself lowered a state by up to 0.14 eV (2% of an ionisation energy), and which states had it isn't recorded. The shift can also miss much of a degenerate level's lowering, which matters most in small radicals of heavy metals. Adiabatic values and thresholds are for 0 K, with the same unscaled zero-point energies. Vertical ones have none. An affinity is positive where the anion lies below the neutral.", "neutrals_whose_search_was_refined_in_PBE0-D3(BJ)_in_dft": ["TiF"]}, "checks_against_measurements": ["On 24 measured vertical ionisation energies of transition metals' compounds (d⁰ and d¹⁰ halides and oxides, metallocenes and two carbonyls), ωB97M-V is off by a mean of 0.22 eV (2.3%), which passes the limit of 5% that was set beforehand, as do its trends. It had no case like this one, so this counts as unchecked.", "On 23 measured adiabatic ionisation energies of transition metals' compounds (small oxides, carbonyls, Cp compounds and three monofluorides), ωB97M-V is off by a mean of 0.22 eV (2.9%), which passes the limit of 5% that was set beforehand, as do its trends. It had no case like this one, so this counts as unchecked.", "On 36 measured adiabatic electron affinities of transition metals' compounds (mostly oxides and carbonyls, with only two halides), ωB97M-V is off by a mean of 0.20 eV (9.8%), which passes the limit of 12% that was set beforehand, as do its trends. It had no case like this one, so this counts as unchecked.", "On 14 measured vertical detachment energies (two thirds of them of metal halides' closed-shell anions), ωB97M-V is off by a mean of 0.13 eV (2.7%), but that is too few to judge. It gave no value for 1 more. Its mean signed error is -2.0%, and its largest is 0.22 eV. Its differences between related molecules are 17% off, and 5 of the 5 that are clearly not zero have the right sign. The other methods' mean errors are PBE0-D3(BJ) 11.1% on 14, r²SCAN-D4 15.0% on 14, B2GP-PLYP-D3(BJ) 5.4% on 14, CCSD(T) 1.2% on 14.", "On 16 measured thresholds of dissociative ionisation (of halomethanes, three hydrides and three carbonyls), ωB97M-V is off by a mean of 0.25 eV (2.1%), which passes the limit of 3% that was set beforehand, as do its trends. It had no case like this one, so this counts as unchecked.", "Vertical affinities and the other thresholds have no check of their own."], "check_of_the_search": "120 of these molecules, of up to 25 atoms, were drawn at random and calculated again from other starts, with twice the search. Of 63 main-group ones, 59 kept their ionisation energies and adiabatic affinity within 0.05 eV (about 0.5% of an ionisation energy), and in 1 a value changed by over 0.2 eV or only one search found the ion. Of 57 with a transition metal, 54 kept their ionisation energies and adiabatic affinity within 0.05 eV (about 0.5% of an ionisation energy), and in none a value changed by over 0.2 eV or only one search found the ion.", "check_in_a_second_code": "Psi4 1.11 repeated ωB97M-V's single points for 56 small molecules drawn at random, from its own first guess and with no search for the electronic state. Of 99 adiabatic ionisation energies and affinities, 88 agree within 0.02 eV (about 0.2% of an ionisation energy, or 1% of an affinity), and 9 differ by over 0.1 eV. In 8 of those Psi4's total energies are the higher, as they would be if it stopped in a higher state. The median difference is 0.3 meV. ", "doubts": ["Some of these results are doubtful; see the notes after them."], "ionisation": {"vertical_ionisation_energy": {"eV": {"ωB97M-V": 8.67, "PBE0-D3(BJ)": 8.63, "r²SCAN-D4": 8.39, "B2GP-PLYP-D3(BJ)": 8.12, "CCSD(T)": 8.19}, "agreement": "They agree on its sign, and span 0.55 eV (6% of ωB97M-V's).", "of_which_eV": {"spin–orbit": 0.0}}, "adiabatic_ionisation_energy": {"eV": {"ωB97M-V": 7.96, "PBE0-D3(BJ)": 7.89, "r²SCAN-D4": 7.7, "B2GP-PLYP-D3(BJ)": 7.6, "CCSD(T)": 7.65}, "agreement": "They agree on its sign, and span 0.36 eV (5% of ωB97M-V's).", "of_which_eV": {"zero-point": 0.03, "spin–orbit": 0.0}}, "the_ion's_relaxation_from_the_neutral's_structure_in_ωB97M-V_eV": -0.74, "the_orbital_that_is_emptied_in_ωB97M-V": {"percent_on": {"Ti 3d": 88, "beyond the free atoms' filled and partly filled shells": 8}, "rms_radius_Å": 1.1, "without_that_electron_it_is_a": "singlet"}}, "attachment": {"vertical_electron_affinity": {"eV": {"ωB97M-V": 1.21, "PBE0-D3(BJ)": 1.37, "r²SCAN-D4": 1.38, "B2GP-PLYP-D3(BJ)": 1.24, "CCSD(T)": 1.32}, "agreement": "They agree on its sign, and span 0.17 eV (14% of ωB97M-V's).", "of_which_eV": {"spin–orbit": 0.0}}, "adiabatic_electron_affinity": {"eV": {"ωB97M-V": 1.31, "PBE0-D3(BJ)": 1.45, "r²SCAN-D4": 1.49, "B2GP-PLYP-D3(BJ)": 1.34, "CCSD(T)": 1.44}, "agreement": "They agree on its sign, and span 0.18 eV (14% of ωB97M-V's).", "of_which_eV": {"zero-point": 0.01, "spin–orbit": 0.0}}, "anion's_vertical_detachment_energy": {"eV": {"ωB97M-V": 1.37, "PBE0-D3(BJ)": 1.51, "r²SCAN-D4": 1.49, "B2GP-PLYP-D3(BJ)": 1.36, "CCSD(T)": 1.44}, "agreement": "They agree on its sign, and span 0.15 eV (11% of ωB97M-V's).", "of_which_eV": {"spin–orbit": 0.0}}, "the_ion's_relaxation_from_the_neutral's_structure_in_ωB97M-V_eV": -0.08, "the_extra_electron's_orbital_in_the_relaxed_anion_in_ωB97M-V": {"percent_on": {"Ti 4s": 62, "Ti 3d": 14, "beyond the free atoms' filled and partly filled shells": 20}, "rms_radius_Å": 2.2, "without_that_electron_it_is_a": "doublet"}}, "breaking": {"a_threshold_is": "The least energy that an electron has to bring, for two parts at rest in their lowest forms. An ion can appear later than that, since no barrier or rate of breaking is calculated, and attachment happens only at the molecule's resonances, which aren't calculated either. A negative threshold means that the step gives out energy. To break a bond into neutrals or an ion pair, an electron usually has to excite the molecule first, which can take several eV more than the energy given. Only the breaks that are listed were calculated, and another, such as one within a ligand or the loss of H2 or HX, may need less.", "breaks": [{"parts": [{"species": "TiF", "name": "titanium monofluoride", "spins": {"TiF": "quartet", "TiF⁺": "triplet", "TiF⁻": "triplet"}, "in_ωB97M-V_eV": {"adiabatic ionisation energy": 6.82, "adiabatic electron affinity": 0.97}}, {"species": "O", "name": "oxygen atom", "spins": {"O": "triplet", "O⁺": "quartet", "O⁻": "doublet"}, "in_ωB97M-V_eV": {"adiabatic ionisation energy": 13.79, "adiabatic electron affinity": 1.47}}], "thresholds": [{"bond dissociation energy at 0 K": "TiOF → TiF + O", "eV": {"ωB97M-V": 6.7, "PBE0-D3(BJ)": 6.55, "r²SCAN-D4": 6.93, "B2GP-PLYP-D3(BJ)": 6.95, "CCSD(T)": 7.03}, "agreement": "They agree on its sign, and span 0.48 eV (7% of ωB97M-V's).", "of_which_eV": {"zero-point": -0.07, "spin–orbit": 0.0}}, {"dissociative ionisation": "e⁻ + TiOF → TiF⁺ + O + 2 e⁻", "eV": {"ωB97M-V": 13.53, "PBE0-D3(BJ)": 13.55, "r²SCAN-D4": 14.06, "B2GP-PLYP-D3(BJ)": 13.84, "CCSD(T)": 13.95}, "agreement": "They agree on its sign, and span 0.53 eV (4% of ωB97M-V's).", "of_which_eV": {"zero-point": -0.07, "spin–orbit": 0.0}, "dissociation_energy_of_TiOF⁺_into_these_in_ωB97M-V_eV": 5.57}, {"dissociative ionisation": "e⁻ + TiOF → TiF + O⁺ + 2 e⁻", "eV": {"ωB97M-V": 20.49, "PBE0-D3(BJ)": 20.38, "r²SCAN-D4": 20.61, "B2GP-PLYP-D3(BJ)": 20.59, "CCSD(T)": 20.53}, "agreement": "They agree on its sign, and span 0.23 eV (1% of ωB97M-V's).", "of_which_eV": {"zero-point": -0.07, "spin–orbit": 0.0}, "dissociation_energy_of_TiOF⁺_into_these_in_ωB97M-V_eV": 12.53}, {"dissociative attachment": "e⁻ + TiOF → TiF⁻ + O", "eV": {"ωB97M-V": 5.74, "PBE0-D3(BJ)": 5.75, "r²SCAN-D4": 6.2, "B2GP-PLYP-D3(BJ)": 6.03, "CCSD(T)": 5.94}, "agreement": "They agree on its sign, and span 0.46 eV (8% of ωB97M-V's).", "of_which_eV": {"zero-point": -0.08, "spin–orbit": 0.0}, "dissociation_energy_of_TiOF⁻_into_these_in_ωB97M-V_eV": 7.04}, {"dissociative attachment": "e⁻ + TiOF → TiF + O⁻", "eV": {"ωB97M-V": 5.23, "PBE0-D3(BJ)": 5.19, "r²SCAN-D4": 5.44, "B2GP-PLYP-D3(BJ)": 5.57, "CCSD(T)": 5.64}, "agreement": "They agree on its sign, and span 0.45 eV (9% of ωB97M-V's).", "of_which_eV": {"zero-point": -0.07, "spin–orbit": 0.0}, "dissociation_energy_of_TiOF⁻_into_these_in_ωB97M-V_eV": 6.54}, {"ion pair": "e⁻ + TiOF → TiF⁺ + O⁻ + e⁻", "eV": {"ωB97M-V": 12.06, "PBE0-D3(BJ)": 12.19, "r²SCAN-D4": 12.57, "B2GP-PLYP-D3(BJ)": 12.46, "CCSD(T)": 12.56}, "agreement": "They agree on its sign, and span 0.51 eV (4% of ωB97M-V's).", "of_which_eV": {"zero-point": -0.07, "spin–orbit": 0.0}}]}, {"parts": [{"species": "TiO", "name": "titanium monoxide", "spins": {"TiO": "triplet", "TiO⁺": "doublet", "TiO⁻": "doublet"}, "in_ωB97M-V_eV": {"adiabatic ionisation energy": 6.77, "adiabatic electron affinity": 1.22}}, {"species": "F", "name": "fluorine atom", "spins": {"F": "doublet", "F⁺": "triplet", "F⁻": "singlet"}, "in_ωB97M-V_eV": {"adiabatic ionisation energy": 17.43, "adiabatic electron affinity": 3.34}}], "thresholds": [{"bond dissociation energy at 0 K": "TiOF → TiO + F", "eV": {"ωB97M-V": 5.94, "PBE0-D3(BJ)": 5.68, "r²SCAN-D4": 5.84, "B2GP-PLYP-D3(BJ)": 5.79, "CCSD(T)": 5.91}, "agreement": "They agree on its sign, and span 0.26 eV (4% of ωB97M-V's).", "of_which_eV": {"zero-point": -0.05, "spin–orbit": 0.0}}, {"dissociative ionisation": "e⁻ + TiOF → TiO⁺ + F + 2 e⁻", "eV": {"ωB97M-V": 12.71, "PBE0-D3(BJ)": 12.64, "r²SCAN-D4": 12.86, "B2GP-PLYP-D3(BJ)": 12.6, "CCSD(T)": 12.76}, "agreement": "They agree on its sign, and span 0.26 eV (2% of ωB97M-V's).", "of_which_eV": {"zero-point": -0.04, "spin–orbit": 0.0}, "dissociation_energy_of_TiOF⁺_into_these_in_ωB97M-V_eV": 4.75}, {"dissociative ionisation": "e⁻ + TiOF → TiO + F⁺ + 2 e⁻", "eV": {"ωB97M-V": 23.37, "PBE0-D3(BJ)": 23.11, "r²SCAN-D4": 23.36, "B2GP-PLYP-D3(BJ)": 23.16, "CCSD(T)": 23.23}, "agreement": "They agree on its sign, and span 0.26 eV (1% of ωB97M-V's).", "of_which_eV": {"zero-point": -0.05, "spin–orbit": 0.0}, "dissociation_energy_of_TiOF⁺_into_these_in_ωB97M-V_eV": 15.41}, {"dissociative attachment": "e⁻ + TiOF → TiO⁻ + F", "eV": {"ωB97M-V": 4.72, "PBE0-D3(BJ)": 4.64, "r²SCAN-D4": 4.9, "B2GP-PLYP-D3(BJ)": 4.7, "CCSD(T)": 4.59}, "agreement": "They agree on its sign, and span 0.31 eV (7% of ωB97M-V's).", "of_which_eV": {"zero-point": -0.05, "spin–orbit": 0.0}, "dissociation_energy_of_TiOF⁻_into_these_in_ωB97M-V_eV": 6.03}, {"dissociative attachment": "e⁻ + TiOF → TiO + F⁻", "eV": {"ωB97M-V": 2.61, "PBE0-D3(BJ)": 2.46, "r²SCAN-D4": 2.55, "B2GP-PLYP-D3(BJ)": 2.44, "CCSD(T)": 2.57}, "agreement": "They agree on its sign, and span 0.17 eV (7% of ωB97M-V's).", "of_which_eV": {"zero-point": -0.05, "spin–orbit": 0.0}, "dissociation_energy_of_TiOF⁻_into_these_in_ωB97M-V_eV": 3.91}, {"ion pair": "e⁻ + TiOF → TiO⁺ + F⁻ + e⁻", "eV": {"ωB97M-V": 9.38, "PBE0-D3(BJ)": 9.42, "r²SCAN-D4": 9.57, "B2GP-PLYP-D3(BJ)": 9.25, "CCSD(T)": 9.42}, "agreement": "They agree on its sign, and span 0.32 eV (3% of ωB97M-V's).", "of_which_eV": {"zero-point": -0.04, "spin–orbit": 0.0}}]}], "notes": ["In ωB97M-V the lowest dissociative ionisation here is e⁻ + TiOF → TiO⁺ + F + 2 e⁻, at 12.71 eV. It's the lowest in the other methods too.", "In ωB97M-V the lowest dissociative attachment here is e⁻ + TiOF → TiO + F⁻, at 2.61 eV. It's the lowest in the other methods too."]}, "structures": [{"species": "TiOF", "spin": "doublet", "⟨S²⟩_in_ωB97M-V": 0.75, "starts_relaxed": {"by the learned potential": 8, "by DFT": 5}, "in_ωB97X-D3(BJ)": {"parts": [{"part": "Ti", "count": 1, "Hirshfeld_charge_e": 0.83, "Hirshfeld_spin": 1.03}, {"part": "O", "count": 1, "distances_Å": {"Ti–O": 1.62}, "Hirshfeld_charge_e": -0.48, "Hirshfeld_spin": -0.04}, {"part": "F", "count": 1, "distances_Å": {"Ti–F": 1.866}, "Hirshfeld_charge_e": -0.35, "Hirshfeld_spin": 0.01}], "angles_degrees": {"F–Ti–O": [134]}, "zero_point_energy_eV": 0.115, "harmonic_wavenumbers_cm⁻¹": "170 631 1060", "atoms_Å": "Ti 0.000 0.000 0.000; O -1.518 -0.217 0.523; F 1.145 -0.965 -1.113"}}, {"species": "TiOF⁺", "spin": "singlet", "spins_relaxed": ["singlet", "triplet"], "starts_relaxed": {"by the learned potential": 24, "by DFT": 9}, "in_ωB97X-D3(BJ)": {"parts": [{"part": "Ti", "count": 1, "Hirshfeld_charge_e": 1.37}, {"part": "O", "count": 1, "distances_Å": {"Ti–O": 1.543}, "Hirshfeld_charge_e": -0.22}, {"part": "F", "count": 1, "distances_Å": {"Ti–F": 1.722}, "Hirshfeld_charge_e": -0.15}], "angles_degrees": {"F–Ti–O": [109]}, "zero_point_energy_eV": 0.145, "harmonic_wavenumbers_cm⁻¹": "298 836 1207", "atoms_Å": "Ti 0.000 0.000 0.000; O -1.418 -0.507 0.336; F 0.771 -1.146 -1.029"}}, {"species": "TiOF⁻", "spin": "triplet", "⟨S²⟩_in_ωB97M-V": 2.01, "spins_relaxed": ["singlet", "triplet"], "electronic_energies_of_other_low_spins_over_this_one_eV": {"singlet": {"ωB97M-V": 0.06, "PBE0-D3(BJ)": 0.1, "r²SCAN-D4": 0.09, "B2GP-PLYP-D3(BJ)": 0.11, "note": "This is a mixture of spins (⟨S²⟩ is 0.79 in ωB97M-V), so the pure singlet's gap may differ much."}}, "starts_relaxed": {"by the learned potential": 40, "by DFT": 16}, "in_ωB97X-D3(BJ)": {"parts": [{"part": "Ti", "count": 1, "Hirshfeld_charge_e": -0.02, "Hirshfeld_spin": 2.01}, {"part": "O", "count": 1, "distances_Å": {"Ti–O": 1.66}, "Hirshfeld_charge_e": -0.58, "Hirshfeld_spin": -0.03}, {"part": "F", "count": 1, "distances_Å": {"Ti–F": 1.9}, "Hirshfeld_charge_e": -0.4, "Hirshfeld_spin": 0.02}], "angles_degrees": {"F–Ti–O": [126]}, "zero_point_energy_eV": 0.106, "harmonic_wavenumbers_cm⁻¹": "192 554 959", "atoms_Å": "Ti 0.000 0.000 0.000; O -1.549 -0.316 0.506; F 1.071 -1.105 -1.114"}}], "notes_on_the_results": {"doubts": ["ωB97M-V is 0.50 eV from CCSD(T) for e⁻ + TiOF → TiF⁺ + O⁻ + e⁻ (and over 0.35 eV for the vertical ionisation energy and 2 more thresholds), so the main value is unsure.", "CCSD(T) is unsure, since its triples move it by 0.81 eV for e⁻ + TiOF → TiF + O⁺ + 2 e⁻ (and over 0.6 eV for 3 more thresholds).", "In r²SCAN-D4, TiOF slid away from the electronic state that it started in.", "The singlet of TiOF⁻ lies too close to its triplet to be sure of its spin.", "In r²SCAN-D4, TiOF at the anion's structure slid away from the electronic state that it started in."]}, "run_times": ["search over shapes, conformers and spins, with the learned potential OrbMol-v2, 2 runs (2 to 3 atoms): 13 s each on 4 vCPUs (AMD EPYC).", "ωB97X-D3(BJ) relaxations of a neutral species, with its vibrations, and its single points in four functionals and with spin–orbit coupling, and its ions at that structure, its Hartree–Fock orbitals and its dipole in small fields, in PySCF, 5 runs (1 to 3 atoms): 14 to 274 s each on 4 vCPUs (AMD EPYC).", "CCSD(T) in a quadruple-zeta basis, in PySCF, 3 runs (3 atoms): 41 to 313 s each on 8 vCPUs (AMD EPYC, Intel Xeon).", "search over the ions' shapes, conformers and spins, with the learned potential OrbMol-v2 (3 atoms): 16 s on 4 vCPUs (AMD EPYC).", "ωB97X-D3(BJ) relaxations of a cation, with its vibrations, and its single points in four functionals and with spin–orbit coupling, in PySCF, 5 runs (1 to 3 atoms): 7 to 136 s each on 4 vCPUs (AMD EPYC, Intel Xeon).", "ωB97X-D3(BJ) relaxations of an anion, with its vibrations, and its single points in four functionals and with spin–orbit coupling, in PySCF, 5 runs (1 to 3 atoms): 10 to 360 s each on 4 vCPUs (AMD EPYC).", "CCSD(T) in a quadruple-zeta basis, in PySCF, 12 runs (1 to 2 atoms): 5 to 119 s each on 4 vCPUs (AMD EPYC, Intel Xeon)."]}